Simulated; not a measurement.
{"formula": "C13H16N2O2S", "space_group": "P-1", "property": "effective masses", "method": {"name": "r²SCAN+rVV10 without spin–orbit coupling or phonons, as the bare bands' conductivity masses, averaged over each edge's carriers at 300 K", "program": "The DFT code and BoltzTraP2 26.3.1"}, "notes": ["A carrier's mass is the harmonic mean over directions.", "The distance to the next band is the least at one k-point, among the states within 0.1 eV of the edge.", "A density-of-states mass gives the effective density of states at 300 K, and can lie under the conductivity mass where a band isn't parabolic.", "Values are capped at 50 mₑ. A heavier mass is only rough, and the interpolation's noise can make it far too light.", "Coordinates of k are in the reciprocal axes of the conventional cell.", "The remaining notes are on the crystal's structure and ground state.", "In a crystal of molecules, the gap in r²SCAN+rVV10 was typically 35 to 45% narrower than by G₀W₀ in our tests."], "caution": "Some of these results are doubtful; see the notes after them.", "values": {"electron_mass_mₑ": 4.4, "electron_masses_by_direction_mₑ": {"at 7° from b": 2.7, "at 5° from the normal to the bc plane": 4.6, "at 7° from the normal to the ab plane": 11}, "electron_density_of_states_mass_mₑ": 4.3, "effective_density_of_conduction_states_at_300_K_per_cm3": 2.2e+20, "conduction_bottom_at": "zone-boundary point k = (0, 0.5, 0.5)", "distance_to_the_next_conduction_band_eV": 0.28, "hole_mass_mₑ": 17, "hole_masses_by_direction_mₑ": {"at 7° from [10−1]": 7.1, "at 14° from [101]": 31, "at 6° from the normal to the ac plane": "over 50"}, "hole_density_of_states_mass_mₑ": 13, "effective_density_of_valence_states_at_300_K_per_cm3": 1.1e+21, "valence_top_at": "zone-boundary point k = (0, 0.5, 0)", "distance_to_the_next_valence_band_eV": 0.01}, "structure": {"cell": {"a": 7.401, "b": 9.565, "c": 10.323, "alpha": 64.96, "beta": 77.52, "gamma": 69.23}, "sites": [["C", "2i", 0.0631, 0.1573, 0.3618], ["C", "2i", 0.0726, 0.3266, 0.2784], ["C", "2i", 0.1832, 0.3659, 0.1373], ["C", "2i", 0.1904, 0.5249, 0.0591], ["C", "2i", 0.1908, -0.0005, 0.8702], ["C", "2i", 0.2218, 0.2364, 0.6485], ["C", "2i", 0.2791, 0.2501, 0.0771], ["C", "2i", 0.2916, 0.5643, 0.9267], ["C", "2i", 0.3001, 0.0542, 0.7236], ["C", "2i", 0.3326, 0.3073, 0.5103], ["C", "2i", 0.3736, 0.5751, 0.3423], ["C", "2i", 0.3831, 0.2879, 0.9444], ["C", "2i", 0.3916, 0.4464, 0.8683], ["H", "2i", 0.0139, 0.113, 0.2979], ["H", "2i", 0.0351, 0.8457, 0.5426], ["H", "2i", 0.0378, 0.0232, 0.8599], ["H", "2i", 0.0708, 0.2701, 0.6248], ["H", "2i", 0.1154, 0.6159, 0.1045], ["H", "2i", 0.2078, 0.0759, 0.3929], ["H", "2i", 0.1961, 0.0657, 0.9328], ["H", "2i", 0.2002, 0.5279, 0.5285], ["H", "2i", 0.2155, 0.297, 0.7192], ["H", "2i", 0.2515, 0.8715, 0.9338], ["H", "2i", 0.2734, 0.1268, 0.1342], ["H", "2i", 0.2893, -0.0063, 0.6576], ["H", "2i", 0.2992, 0.6868, 0.8664], ["H", "2i", 0.4548, 0.0219, 0.7347], ["H", "2i", 0.4588, 0.1965, 0.9003], ["H", "2i", 0.4776, 0.6244, 0.6927], ["O", "2i", 0.0097, 0.5676, 0.6725], ["O", "2i", 0.4402, 0.2279, 0.4409], ["N", "2i", 0.2994, 0.4722, 0.4658], ["N", "2i", 0.4925, 0.502, 0.736], ["S", "2i", 0.2926, 0.7729, 0.3084]], "relaxed_in": "r²SCAN+rVV10", "starting_structure": "a measured one from the Crystallography Open Database"}, "ground_state": {"method": "r²SCAN+rVV10", "program": "dft", "energy_above_hull_meV_per_atom": 148, "magnetic_order": "none"}, "notes_on_the_results": {"notes": ["Holes, whose edge lies at the zone-boundary point k = (0, 0.5, 0): 7.13 mₑ at 7° from [10−1], 31.2 at 14° from [101] and 150 at 6° from the normal to the ac plane, with a harmonic mean of 16.7. Their density-of-states mass, with all bands and valleys, is 12.6 mₑ. At the edge's own wavevector, the next band lies 0.04 eV lower. Among the states within 0.1 eV of the edge, that vertical distance falls to about 0.01 eV.", "HSE06 puts the valence top at zone-boundary point k = (0.5, 0.5, 0.5), so the holes' masses may differ from these."], "on_the_method": {"known_error": "We have no test on crystals of molecules or on bands as narrow as its electrons' and holes', whose masses depend strongly on the functional, and whose real carriers often hop as small polarons."}}, "run_times": {"this_property": ["r²SCAN+rVV10 single point with band energies, 5 runs (68 atoms, 18 k-points): from 11 s (bands at 1 k-point) to 87 s (bands at 320 k-points) on 16 vCPUs, summing to 3.1 min.", "BoltzTraP2, band interpolation and Boltzmann transport (68 atoms, 6 bands, 308 irreducible k-points): 3 s on 4 vCPUs (Intel Xeon).", "Together these used 50 vCPU-minutes."]}}